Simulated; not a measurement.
{"formula": "Bi2Ge3O9", "space_group": "P6_3/m", "property": "relaxed structure and ground state", "method": {"name": "PBE0", "program": "dft", "in_general": "The crystal is relaxed with density functional theory in a plane-wave PAW code, using PBE0, a hybrid functional with a quarter of exact exchange, with spin. DFT starts from a learned potential's guess (PET-MAD or PET-OMat) where that lies near the starting structure, and from the starting structure too where the guess goes far. A few collinear magnetic orders are tried wherever a moment survives, and the relaxation keeps the starting symmetry unless such an order lowers it. All this is at 0 K, for perfectly ordered crystals, without zero-point energy, spin–orbit coupling, a Hubbard U or long-range dispersion forces. Here r²SCAN relaxes each crystal first and searches its magnetic orders. PBE0 then relaxes it again on a coarser k-mesh, and its energy is corrected to the usual mesh by the change that r²SCAN shows between the two. In HSE06, where we tested it, that leaves an error of about 2 meV per atom in an insulator, and up to 20 in a metal. Where both functionals give a crystal no moments and a gap of over 0.15 eV, and r²SCAN shows that the coarser mesh displaces its structure, that is corrected in the same way.", "caveats": ["Spin–orbit coupling, which is left out, may narrow this gap. In our tests on 266 insulators with bismuth, pooled over methods from PBE and r²SCAN to hybrids and G₀W₀, it took 0.45 eV off the gap in the median, and up to 1.7."]}, "values": {"volume_Å3_per_atom": 15.36, "density_g_per_cm3": 6.02, "formation_energy_eV_per_atom": -1.55, "band_gap_eV": 5.4, "least_direct_gap_eV": 5.4, "magnetic_order": "none"}, "structure": {"cell": {"a": 7.046, "c": 10.002}, "sites": [["Bi", "4f", "1/3", "2/3", 0.0189], ["Ge", "6h", 0.2892, 0.0724, 0.25], ["O", "6h", 0.0643, 0.8019, 0.25], ["O", "12i", 0.0808, 0.6532, 0.6049]], "relaxed_in": "PBE0", "starting_structure": "a measured one from the Crystallography Open Database", "before_relaxation": {"space_group": "P6_3/m", "cell": {"a": 7.006, "c": 9.786}, "sites": [["Bi", "4f", "1/3", "2/3", 0.0264], ["Ge", "6h", 0.2917, 0.0778, 0.25], ["O", "6h", 0.07, 0.803, 0.25], ["O", "12i", 0.082, 0.651, 0.605]]}}, "measured": ["Measured at an unlisted temperature: a = 7.006 Å and c = 9.786 Å (Zeitschrift für Kristallographie, 1979; COD 9008278). The relaxed volume is 3.4% larger. In the measured cell, the relaxed fractional coordinates put every atom within 0.08 Å of its measured place."], "notes_on_the_results": {"notes": ["Relaxed Bi₂Ge₃O₉: space group P6_3/m, 28 atoms in the primitive cell, 15.36 Å³ per atom, 6.02 g/cm³", "Neighbours: Bi has 6 O (3 at 2.13 and 3 at 2.79 Å) [BiO₃ trigonal pyramid]. Ge has 4 O (2 at 1.73, 1 at 1.75 and 1 at 1.77 Å) [GeO₄ tetrahedron, angles 103 to 114°]. O1 has 2 Ge at 1.75 and 1.77 Å (129° apart). O2 has 1 Ge at 1.73 Å and 2 Bi at 2.13 and 2.79 Å. The shortest Ge–Ge distance is 3.18 Å and Bi–Ge 3.58 Å.", "The strongest bonds, judged by their lengths, form layers, and the shortest contact between those is Bi–O at 2.79 Å. The longer bonds between the layers would make it count as three-dimensional if all were about 0.1 Å shorter, so calling it layered says little about how firmly the layers hold.", "Formation energy: −1.550 eV per atom, from rhombohedral Bi (space group R-3m), Ge (space group Fd-3m) and O₂ molecules.", "Magnetism: no moments.", "r²SCAN had relaxed the crystal to 15.02 Å³ per atom.", "Band gap (PBE0): 5.40 eV, direct, at Γ. Spin–orbit coupling, which is left out, may narrow this gap. In our tests on 266 insulators with bismuth, pooled over methods from PBE and r²SCAN to hybrids and G₀W₀, it took 0.45 eV off the gap in the median, and up to 1.7. On this structure r²SCAN's gap is 3.84 eV, and direct."]}, "run_times": {"this_calculation": ["r²SCAN single point, 2 runs (28 atoms): 6 s (48 k-points, spin-polarised) and 7 s (108 k-points) on 16 vCPUs (AMD EPYC).", "r²SCAN single point (28 atoms, 18 k-points): 12 s on 4 vCPUs (Intel Xeon).", "r²SCAN relaxation (28 atoms, 48 k-points, 6 steps): 33 s on 16 vCPUs (Intel Xeon).", "r²SCAN relaxation (28 atoms, 108 k-points, 2 steps): 3 s on one H100 GPU.", "PBE0 relaxation (28 atoms, 18 k-points, 6 steps): 2.0 min on 16 vCPUs (Intel Xeon).", "r²SCAN single point with band energies (28 atoms, 48 k-points, bands at 24 k-points): 7 s on 16 vCPUs (AMD EPYC).", "r²SCAN single point with band energies (28 atoms, 48 k-points, bands at 3 k-points): 15 s on 4 vCPUs (AMD EPYC).", "PBE0 single point (28 atoms, 18 k-points): 13 s on 16 vCPUs (AMD EPYC).", "Together these used 51 vCPU-minutes and 3 s of an H100."]}}